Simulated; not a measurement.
{"material": "Ru₂Si on AlGaN₂(10-10)", "family": "contacts to nitride semiconductors", "design": {"semiconductor": "AlGaN2", "face": "(10-10)", "contact": "Ru2Si"}, "name": "Ru₂Si on AlGaN₂(10-10)", "semiconductor": "AlGaN2", "semiconductor_face": "(10-10)", "contact": "Ru2Si", "contact_structure": "Co₂Si type", "contact_space_group": "Pnma", "spin": "none, so any magnetic order is left out", "terminating_element": null, "segregated_element": null, "method": "Periodic cells of alternating semiconductor and contact, each with two interfaces and its own orientation of the contact, which takes the strain. The learned potential PET-MAD chose each cell's endings and arrangement. Our DFT code then relaxed all but the semiconductor's middle in r²SCAN (PAW, 480 eV). A barrier joins r²SCAN's Fermi level to the bulk's HSE06 band edges through the electrostatic potential in that middle, with spin–orbit coupling in the valence edge. It is the named face's, and the interface energy is the mean of that face's and the opposite one's. The interface energy is against the bulk semiconductor and the strained contact, whose strain energy is the learned potential's, at the chemical potentials given, which are in the middle of any range that is left free, and against the pure element for any added atoms. That with no reservoir has each cell at the potentials that favour it least, of those that the two crystals allow with the difference between the two mixed elements held as given. A relaxation has settled once its forces are under 0.12 eV/Å and the next step promises under 0.03 eV, or once they are under 0.35 eV/Å and two steps have gained under 0.03 eV.", "check_against_measurements": {"summary": "This method failed its comparison with measurements on such contacts. Against published electron barriers of 13 contacts on GaN and AlN, it was 1.16 eV off (root mean square), though studies of n-type and p-type layers differ by more than that among themselves. Within one study, the difference between two contacts was 1.00 eV off, which is worse than the 0.42 eV of predicting none. AlGaN₂, BN, most compounds and interface energies are unchecked. That comparison came before the search was made to favour stoichiometric faces, and a rerun of most of its cases was still worse than predicting none. The calculated gaps of GaN and AlN are 3.15 and 5.61 eV, against a measured 3.43 (Liu et al., MRS Proceedings) and 6.02 (Physical Review B 82, 075208, 2010). So these values are this method's, and aren't known to be a real contact's.", "properties": {}}, "notes": ["with one cell, the barrier is that of the arrangement found, and another search could give a different one", "this face is nonpolar, but the ordered crystal's two sides differ, so the barrier is one side's, and is rough, as the potential's slope in the semiconductor's middle is followed in a straight line to the face", "every interface is clean and at 0 K; the search lets the outer 3 to 4 Å of each crystal mix, which for a reactive metal can take up most or all of the contact, as that may be only 11 Å thick", "the search is short and can miss the lowest arrangement, and the barriers have no image lowering or band bending", "the k-mesh is shifted to leave out the zone's centre, so states at a band's very edge aren't sampled; a negative barrier means that the Fermi level lies in the band, and its size is rough", "VASP supplied the band edges' small steps from the k-mesh to the true extrema, and the spin–orbit shift", "the two mixed elements' chemical potentials differ as the energies of formation of AlN and GaN do, or as nearly as the contact allows", "in choosing the cells, any more or less N than a stoichiometric face has was priced at whichever end of the semiconductor's range of chemical potentials favours it least", "AlGaN₂ is an ordered crystal, which stands for the alloy with equal parts"], "electron_barrier_eV": 1.76, "hole_barrier_eV": 2.42, "hse06_band_gap_eV": 4.18, "interface_energy_J_per_m2": 2.0, "interface_energy_with_no_reservoir_J_per_m2": 2.3, "values_are": "means over the cells", "cells_without_a_result": 0, "barrier_standard_error_eV": 0.27, "barrier_standard_error_is": "from the 0.27 eV by which such a contact's cells usually scatter", "chemical_potentials_against_the_elements_eV": {"Al": -2.6, "Ga": -0.65, "N": -0.65, "Ru": -0.3, "Si": -0.6}, "cells": [{"contact_face": "(001)", "contact_strains_percent": [4.7, -3.1], "area_angstrom2": 64.1, "formula": "Al36Ga40N76Ru42Si25", "electron_barrier_eV": 1.76, "hole_barrier_eV": 2.42, "interface_energy_J_per_m2": 2.0, "rough_electron_barrier_at_the_opposite_face_eV": 1.19, "k_mesh": [6, 2, 1], "largest_force_eV_per_angstrom": 0.061, "relaxation_settled": true, "thickest_mixed_layer_angstrom": 0.0, "contact_atoms": 67, "contact_atoms_over_3.6_angstrom_from_the_semiconductors": 42, "structure_from_the_learned_potential": {"lattice_angstrom": [[0.0, 5.098, 0.0], [-12.582, 0.0, 0.0], [-1.506, -2.08, 40.285]], "species": ["Ru", "Ru", "Ru", "Ru", "Ru", "Ru", "Si", "Si", "Ru", "Si", "Ru", "Ru", "Ru", "Ru", "Ru", "Si", "Si", "Si", "Si", "Ga", "N", "Ga", "N", "N", "Ga", "Ga", "N", "N", "Al", "N", "Al", "N", "Al", "N", "Al", "N", "Ga", "Ga", "N", "N", "N", "Ga", "Ga", "Al", "N", "N", "Al", "Al", "Al", "N", "N", "N", "N", "N", "N", "Ga", "Ga", "Ga", "Ga", "Al", "N", "Al", "N", "Al", "N", "Al", "N", "Ga", "N", "Ga", "N", "Ga", "N", "Ga", "N", "Al", "N", "Al", "N", "Al", "N", "Al", "N", "Ga", "N", "Ga", "N", "Ga", "N", "Ga", "N", "Al", "N", "Al", "N", "Al", "N", "Al", "N", "Ga", "N", "Ga", "N", "Ga", "N", "Ga", "N", "Al", "N", "Al", "N", "Al", "N", "Al", "N", "Ga", "N", "Ga", "N", "Ga", "N", "Ga", "N", "Al", "N", "Al", "N", "Al", "N", "Al", "N", "Ga", "N", "Ga", "N", "Ga", "N", "Ga", "N", "Al", "Al", "Al", "Al", "N", "N", "N", "N", "N", "Ga", "N", "Ga", "N", "Ga", "Ga", "N", "Al", "N", "Al", "Al", "N", "N", "Al", "N", "N", "N", "Ga", "Ga", "N", "N", "Ga", "Ga", "Si", "Si", "Ru", "Si", "Ru", "Ru", "Ru", "Si", "Ru", "Si", "Ru", "Si", "Ru", "Ru", "Ru", "Ru", "Ru", "Ru", "Si", "Si", "Si", "Ru", "Ru", "Ru", "Ru", "Ru", "Ru", "Si", "Si", "Si", "Ru", "Ru", "Ru", "Ru", "Ru", "Ru", "Si", "Si", "Si", "Ru", "Ru", "Ru", "Ru", "Ru", "Ru", "Si", "Si", "Si"], "cartesian_positions_angstrom": [[-7.103, 3.396, -17.741], [-3.127, 3.502, -17.663], [-11.192, 3.544, -17.585], [-11.463, 0.944, -17.114], [-2.936, 0.946, -16.699], [-7.581, 0.804, -16.65], [-9.376, 2.455, -16.289], [-5.262, 2.335, -16.196], [-5.292, 4.937, -16.287], [-0.891, 1.926, -16.076], [-0.883, 4.267, -16.234], [-9.786, 5.005, -15.212], [-7.442, 3.37, -15.216], [-3.292, 3.541, -15.138], [-11.392, 2.646, -15.05], [-11.97, 0.054, -14.618], [-7.512, 0.325, -14.175], [-1.959, 5.142, -14.094], [-4.602, 0.122, -14.019], [-9.382, 2.623, -13.446], [-8.969, 0.658, -13.261], [-6.36, 2.689, -13.202], [-0.462, 0.39, -13.139], [-6.056, 0.656, -13.106], [-12.505, 2.402, -13.049], [-3.198, 2.662, -12.999], [-3.243, 0.709, -12.978], [-9.421, 3.206, -11.521], [-9.372, 5.1, -11.51], [-6.254, 3.236, -11.37], [-0.07, 5.008, -11.33], [-0.052, 3.123, -11.32], [-6.256, 5.128, -11.289], [-3.147, 3.232, -11.21], [-3.162, 5.114, -11.186], [-11.001, 0.542, -10.598], [-7.89, 2.554, -10.506], [-10.95, 2.516, -10.516], [-7.86, 0.587, -10.482], [-1.571, 0.551, -10.373], [-4.73, 0.597, -10.358], [-4.75, 2.547, -10.36], [-1.578, 2.497, -10.336], [-10.992, 5.094, -8.693], [-10.996, 3.193, -8.705], [-7.869, 3.21, -8.685], [-7.87, 5.108, -8.646], [-1.565, 5.085, -8.554], [-4.731, 5.105, -8.546], [-4.731, 3.217, -8.578], [-1.568, 3.198, -8.571], [-9.446, 0.579, -7.758], [-12.545, 0.571, -7.739], [-6.318, 0.586, -7.708], [-3.144, 0.58, -7.688], [-9.434, 2.546, -7.742], [-12.546, 2.535, -7.715], [-6.323, 2.547, -7.706], [-3.152, 2.539, -7.674], [-6.298, 0.009, -5.885], [-6.297, 3.214, -5.906], [-3.145, 0.006, -5.87], [-3.146, 3.216, -5.887], [-12.571, 0.007, -5.897], [-12.575, 3.21, -5.915], [-9.438, 0.011, -5.91], [-9.437, 3.21, -5.932], [-7.864, 2.55, -4.994], [-7.864, 0.584, -4.994], [-4.718, 2.55, -4.994], [-4.718, 0.584, -4.994], [-1.573, 2.55, -4.994], [-1.573, 0.584, -4.994], [-11.009, 2.55, -4.994], [-11.009, 0.584, -4.994], [-4.718, 0.012, -3.178], [-4.718, 3.217, -3.178], [-1.573, 0.012, -3.178], [-1.573, 3.217, -3.178], [-11.009, 0.012, -3.178], [-11.009, 3.217, -3.178], [-7.864, 0.012, -3.178], [-7.864, 3.217, -3.178], [-6.291, 2.55, -2.27], [-6.291, 0.584, -2.27], [-3.145, 2.55, -2.27], [-3.145, 0.584, -2.27], [-12.582, 2.55, -2.27], [-12.582, 0.584, -2.27], [-9.436, 2.55, -2.27], [-9.436, 0.584, -2.27], [-3.145, 0.012, -0.454], [-3.145, 3.217, -0.454], [-12.582, 0.012, -0.454], [-12.582, 3.217, -0.454], [-9.436, 0.012, -0.454], [-9.436, 3.217, -0.454], [-6.291, 0.012, -0.454], [-6.291, 3.217, -0.454], [-4.718, 2.55, 0.454], [-4.718, 0.584, 0.454], [-1.573, 2.55, 0.454], [-1.573, 0.584, 0.454], [-11.009, 2.55, 0.454], [-11.009, 0.584, 0.454], [-7.864, 2.55, 0.454], [-7.864, 0.584, 0.454], [-1.573, 0.012, 2.27], [-1.573, 3.217, 2.27], [-11.009, 0.012, 2.27], [-11.009, 3.217, 2.27], [-7.864, 0.012, 2.27], [-7.864, 3.217, 2.27], [-4.718, 0.012, 2.27], [-4.718, 3.217, 2.27], [-3.145, 2.55, 3.178], [-3.145, 0.584, 3.178], [-12.582, 2.55, 3.178], [-12.582, 0.584, 3.178], [-9.436, 2.55, 3.178], [-9.436, 0.584, 3.178], [-6.291, 2.55, 3.178], [-6.291, 0.584, 3.178], [-12.582, 0.012, 4.994], [-12.582, 3.217, 4.994], [-9.436, 0.012, 4.994], [-9.436, 3.217, 4.994], [-6.291, 0.012, 4.994], [-6.291, 3.217, 4.994], [-3.145, 0.012, 4.994], [-3.145, 3.217, 4.994], [-1.58, 2.548, 5.878], [-1.58, 0.588, 5.891], [-11.003, 2.549, 5.882], [-11.004, 0.589, 5.888], [-7.863, 2.554, 5.903], [-7.859, 0.586, 5.919], [-4.718, 2.554, 5.902], [-4.72, 0.586, 5.925], [-10.992, 5.107, 7.681], [-1.591, 5.107, 7.687], [-7.846, 5.109, 7.729], [-4.72, 5.111, 7.739], [-1.601, 3.217, 7.7], [-10.989, 3.215, 7.716], [-4.724, 3.216, 7.74], [-7.863, 3.214, 7.749], [-0.001, 0.588, 8.535], [-0.012, 2.534, 8.528], [-9.426, 0.583, 8.617], [-3.153, 2.55, 8.628], [-3.143, 0.585, 8.658], [-6.288, 2.55, 8.64], [-9.435, 2.538, 8.634], [-6.285, 0.585, 8.691], [-12.558, 5.105, 10.311], [-0.044, 3.243, 10.326], [-9.462, 5.116, 10.419], [-3.106, 5.114, 10.467], [-3.157, 3.226, 10.476], [-6.282, 3.219, 10.474], [-6.279, 5.106, 10.509], [-9.448, 3.238, 10.533], [-11.042, 0.608, 11.174], [-1.494, 0.642, 11.259], [-11.142, 2.511, 11.28], [-1.573, 2.612, 11.321], [-7.892, 0.61, 11.362], [-4.664, 0.59, 11.407], [-7.816, 2.562, 11.393], [-4.704, 2.618, 11.466], [-0.839, 0.468, 12.944], [-8.451, 0.236, 13.068], [-9.565, 3.251, 13.068], [-4.597, 0.132, 13.158], [-11.055, 0.524, 13.323], [-0.165, 3.182, 13.317], [-5.197, 2.958, 13.833], [-7.437, 2.955, 14.126], [-2.464, 4.672, 14.37], [-2.269, 2.337, 14.429], [-6.547, 0.331, 14.528], [-10.984, 2.684, 14.782], [-8.954, 1.422, 15.172], [-0.35, 1.301, 15.362], [-4.193, 1.356, 15.396], [-8.827, 4.004, 15.767], [-0.24, 3.911, 15.917], [-4.506, 3.97, 16.071], [-6.662, 5.015, 16.833], [-10.83, 5.058, 16.709], [-2.347, 5.097, 16.78], [-6.631, 2.295, 16.635], [-10.8, 2.326, 17.06], [-2.33, 2.428, 16.982], [-8.714, 0.643, 17.91], [-0.299, 0.622, 17.993], [-4.482, 0.673, 18.006], [-8.632, 3.043, 18.024], [-0.278, 3.05, 18.204], [-4.497, 3.016, 18.234], [-6.606, 4.054, 18.971], [-10.765, 4.174, 19.018], [-2.393, 4.183, 19.054], [-6.592, 1.501, 19.468], [-10.856, 1.631, 19.666], [-2.362, 1.637, 19.595], [-8.692, 0.368, 20.312], [-0.319, 0.542, 20.484], [-4.557, 0.469, 20.413], [-8.704, 3.105, 20.508], [-0.269, 3.262, 20.624], [-4.477, 3.218, 20.638], [-6.595, 4.776, 21.73], [-10.755, 4.868, 21.652], [-2.465, 5.086, 21.755], [-6.603, 2.419, 21.615], [-10.683, 2.549, 22.075], [-2.373, 2.671, 21.759]]}, "structure_relaxed_in_r2scan": {"lattice_angstrom": [[0.0, 5.098, 0.0], [-12.582, 0.0, 0.0], [-1.458, -2.144, 40.328]], "species": ["Ru", "Ru", "Ru", "Ru", "Ru", "Ru", "Si", "Si", "Ru", "Si", "Ru", "Ru", "Ru", "Ru", "Ru", "Si", "Si", "Si", "Si", "Ga", "N", "Ga", "N", "N", "Ga", "Ga", "N", "N", "Al", "N", "Al", "N", "Al", "N", "Al", "N", "Ga", "Ga", "N", "N", "N", "Ga", "Ga", "Al", "N", "N", "Al", "Al", "Al", "N", "N", "N", "N", "N", "N", "Ga", "Ga", "Ga", "Ga", "Al", "N", "Al", "N", "Al", "N", "Al", "N", "Ga", "N", "Ga", "N", "Ga", "N", "Ga", "N", "Al", "N", "Al", "N", "Al", "N", "Al", "N", "Ga", "N", "Ga", "N", "Ga", "N", "Ga", "N", "Al", "N", "Al", "N", "Al", "N", "Al", "N", "Ga", "N", "Ga", "N", "Ga", "N", "Ga", "N", "Al", "N", "Al", "N", "Al", "N", "Al", "N", "Ga", "N", "Ga", "N", "Ga", "N", "Ga", "N", "Al", "N", "Al", "N", "Al", "N", "Al", "N", "Ga", "N", "Ga", "N", "Ga", "N", "Ga", "N", "Al", "Al", "Al", "Al", "N", "N", "N", "N", "N", "Ga", "N", "Ga", "N", "Ga", "Ga", "N", "Al", "N", "Al", "Al", "N", "N", "Al", "N", "N", "N", "Ga", "Ga", "N", "N", "Ga", "Ga", "Si", "Si", "Ru", "Si", "Ru", "Ru", "Ru", "Si", "Ru", "Si", "Ru", "Si", "Ru", "Ru", "Ru", "Ru", "Ru", "Ru", "Si", "Si", "Si", "Ru", "Ru", "Ru", "Ru", "Ru", "Ru", "Si", "Si", "Si", "Ru", "Ru", "Ru", "Ru", "Ru", "Ru", "Si", "Si", "Si", "Ru", "Ru", "Ru", "Ru", "Ru", "Ru", "Si", "Si", "Si"], "cartesian_positions_angstrom": [[-7.125, 3.428, -17.719], [-3.133, 3.566, -17.659], [-11.254, 3.594, -17.56], [-11.492, 1.001, -17.091], [-3.003, 1.019, -16.77], [-7.646, 0.837, -16.618], [-9.428, 2.431, -16.299], [-5.284, 2.352, -16.221], [-5.313, 4.969, -16.288], [-0.968, 1.987, -16.073], [-0.919, 4.369, -16.179], [-9.811, 4.997, -15.182], [-7.465, 3.378, -15.235], [-3.297, 3.568, -15.163], [-11.457, 2.663, -15.046], [-11.986, 0.127, -14.605], [-7.506, 0.368, -14.199], [-1.93, 5.086, -14.034], [-4.592, 0.158, -14.051], [-9.404, 2.631, -13.484], [-8.952, 0.674, -13.248], [-6.323, 2.719, -13.236], [-0.455, 0.399, -13.087], [-6.042, 0.662, -13.105], [-12.557, 2.433, -13.042], [-3.204, 2.659, -13.025], [-3.23, 0.708, -12.976], [-9.423, 3.214, -11.517], [-9.362, 5.106, -11.515], [-6.255, 3.247, -11.367], [-0.059, 5.023, -11.305], [-0.042, 3.143, -11.284], [-6.255, 5.136, -11.306], [-3.145, 3.241, -11.214], [-3.162, 5.119, -11.195], [-10.986, 0.553, -10.57], [-7.884, 2.563, -10.528], [-10.944, 2.526, -10.522], [-7.852, 0.6, -10.47], [-1.576, 0.564, -10.355], [-4.728, 0.607, -10.353], [-4.747, 2.557, -10.381], [-1.584, 2.509, -10.344], [-10.986, 5.097, -8.695], [-10.991, 3.196, -8.692], [-7.866, 3.214, -8.684], [-7.867, 5.112, -8.656], [-1.567, 5.09, -8.557], [-4.73, 5.108, -8.559], [-4.728, 3.218, -8.578], [-1.57, 3.202, -8.561], [-9.439, 0.583, -7.749], [-12.544, 0.573, -7.731], [-6.315, 0.588, -7.704], [-3.146, 0.582, -7.681], [-9.428, 2.549, -7.747], [-12.545, 2.538, -7.722], [-6.32, 2.549, -7.716], [-3.153, 2.541, -7.68], [-6.298, 0.009, -5.893], [-6.296, 3.213, -5.904], [-3.146, 0.006, -5.876], [-3.147, 3.215, -5.882], [-12.57, 0.006, -5.903], [-12.574, 3.208, -5.91], [-9.438, 0.011, -5.917], [-9.436, 3.209, -5.925], [-7.864, 2.55, -4.994], [-7.864, 0.584, -4.994], [-4.718, 2.55, -4.994], [-4.718, 0.584, -4.994], [-1.573, 2.55, -4.994], [-1.573, 0.584, -4.994], [-11.009, 2.55, -4.994], [-11.009, 0.584, -4.994], [-4.718, 0.012, -3.178], [-4.718, 3.217, -3.178], [-1.573, 0.012, -3.178], [-1.573, 3.217, -3.178], [-11.009, 0.012, -3.178], [-11.009, 3.217, -3.178], [-7.864, 0.012, -3.178], [-7.864, 3.217, -3.178], [-6.291, 2.55, -2.27], [-6.291, 0.584, -2.27], [-3.145, 2.55, -2.27], [-3.145, 0.584, -2.27], [-12.582, 2.55, -2.27], [-12.582, 0.584, -2.27], [-9.436, 2.55, -2.27], [-9.436, 0.584, -2.27], [-3.145, 0.012, -0.454], [-3.145, 3.217, -0.454], [-12.582, 0.012, -0.454], [-12.582, 3.217, -0.454], [-9.436, 0.012, -0.454], [-9.436, 3.217, -0.454], [-6.291, 0.012, -0.454], [-6.291, 3.217, -0.454], [-4.718, 2.55, 0.454], [-4.718, 0.584, 0.454], [-1.573, 2.55, 0.454], [-1.573, 0.584, 0.454], [-11.009, 2.55, 0.454], [-11.009, 0.584, 0.454], [-7.864, 2.55, 0.454], [-7.864, 0.584, 0.454], [-1.573, 0.012, 2.27], [-1.573, 3.217, 2.27], [-11.009, 0.012, 2.27], [-11.009, 3.217, 2.27], [-7.864, 0.012, 2.27], [-7.864, 3.217, 2.27], [-4.718, 0.012, 2.27], [-4.718, 3.217, 2.27], [-3.145, 2.55, 3.178], [-3.145, 0.584, 3.178], [-12.582, 2.55, 3.178], [-12.582, 0.584, 3.178], [-9.436, 2.55, 3.178], [-9.436, 0.584, 3.178], [-6.291, 2.55, 3.178], [-6.291, 0.584, 3.178], [-12.582, 0.012, 4.994], [-12.582, 3.217, 4.994], [-9.436, 0.012, 4.994], [-9.436, 3.217, 4.994], [-6.291, 0.012, 4.994], [-6.291, 3.217, 4.994], [-3.145, 0.012, 4.994], [-3.145, 3.217, 4.994], [-1.582, 2.55, 5.893], [-1.581, 0.592, 5.883], [-11.005, 2.549, 5.883], [-11.004, 0.594, 5.871], [-7.86, 2.552, 5.907], [-7.856, 0.589, 5.902], [-4.719, 2.557, 5.926], [-4.72, 0.587, 5.926], [-10.995, 5.115, 7.674], [-1.599, 5.114, 7.691], [-7.84, 5.114, 7.723], [-4.724, 5.117, 7.759], [-1.614, 3.222, 7.701], [-11.001, 3.224, 7.689], [-4.728, 3.218, 7.756], [-7.851, 3.22, 7.724], [-0.006, 0.605, 8.507], [-0.015, 2.549, 8.539], [-9.421, 0.6, 8.574], [-3.155, 2.559, 8.676], [-3.143, 0.594, 8.661], [-6.301, 2.56, 8.681], [-9.437, 2.55, 8.604], [-6.292, 0.592, 8.697], [-12.554, 5.132, 10.296], [-0.036, 3.27, 10.312], [-9.455, 5.132, 10.388], [-3.107, 5.124, 10.488], [-3.159, 3.235, 10.511], [-6.326, 3.228, 10.501], [-6.299, 5.117, 10.536], [-9.45, 3.258, 10.416], [-11.025, 0.664, 11.084], [-1.481, 0.668, 11.247], [-11.099, 2.551, 11.27], [-1.542, 2.641, 11.362], [-7.921, 0.626, 11.383], [-4.673, 0.594, 11.405], [-7.912, 2.604, 11.427], [-4.74, 2.63, 11.517], [-0.859, 0.459, 12.94], [-8.422, 0.262, 13.108], [-9.658, 3.334, 13.177], [-4.629, 0.133, 13.161], [-11.051, 0.575, 13.257], [-0.089, 3.229, 13.339], [-5.212, 2.936, 13.899], [-7.457, 2.981, 14.101], [-2.449, 4.664, 14.397], [-2.202, 2.332, 14.412], [-6.506, 0.341, 14.571], [-11.0, 2.552, 14.838], [-8.93, 1.437, 15.193], [-0.341, 1.289, 15.396], [-4.114, 1.337, 15.385], [-8.765, 4.025, 15.843], [-0.233, 3.915, 15.968], [-4.464, 3.949, 16.081], [-6.651, 5.004, 16.881], [-10.793, 5.043, 16.764], [-2.322, 5.056, 16.84], [-6.598, 2.298, 16.688], [-10.779, 2.327, 17.116], [-2.304, 2.416, 17.008], [-8.695, 0.671, 17.997], [-0.285, 0.624, 18.047], [-4.458, 0.648, 17.989], [-8.599, 3.066, 18.064], [-0.256, 3.057, 18.251], [-4.509, 2.996, 18.271], [-6.592, 4.041, 19.036], [-10.751, 4.133, 19.068], [-2.38, 4.116, 19.107], [-6.522, 1.483, 19.486], [-10.841, 1.576, 19.724], [-2.37, 1.568, 19.603], [-8.639, 0.319, 20.37], [-0.318, 0.514, 20.536], [-4.505, 0.437, 20.409], [-8.694, 3.042, 20.536], [-0.265, 3.212, 20.665], [-4.451, 3.18, 20.702], [-6.55, 4.782, 21.745], [-10.76, 4.848, 21.666], [-2.418, 5.037, 21.786], [-6.594, 2.402, 21.643], [-10.678, 2.516, 22.148], [-2.353, 2.592, 21.801]]}}], "notes_on_the_results": {"notes": ["the search could add or remove atoms at the chemical potentials given, as if from a reservoir, and the interface energy includes what that gained; had the two crystals been their only source, with pure elements left over or the alloy's proportions shifted, the same cells would give 2.30 J/m², or less if those elements reacted in turn"]}, "run_times": ["structure search with the learned potential PET-MAD (219 atoms): 1,314 s on 16 vCPUs (AMD EPYC).", "r²SCAN relaxation in our DFT code (219 atoms): 604 s on 16 vCPUs (AMD EPYC).", "r²SCAN single point in our DFT code (219 atoms): 1,711 s on 16 vCPUs (AMD EPYC)."]}